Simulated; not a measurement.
{"title": "Ordered monolayers of R–PO(OH)₂ (R = 11-hydroxyundecyl) on bare monoclinic WO₃(001)", "method": "Plane-wave PAW DFT in VASP 6.6.1, at 0 K with no vibrations. rev-vdW-DF2 relaxed the structures, and r²SCAN+rVV10, optB88-vdW and BEEF-vdW are single points on those. The three vdW-DFs use VASP's recommended PAW datasets at 500 eV, and r²SCAN+rVV10 harder ones at 600 eV. The single points have real-space projectors, a dipole correction and on a metal a finer mesh of k-points than the relaxations. Smearing is Gaussian, of 0.15 eV on a metal and otherwise 0.03, and energies are extrapolated to none. At each density, rigid molecules with extended chains were packed from random starts, the learned potential PET-MAD-S with D3 relaxed and varied the best of those, and DFT relaxed the lowest few. The free molecule is the lowest of up to four conformers, with its chain extended. A second search on the potential began from the lowest arrangements of the heads and their protons that it had found with ethyl tails. Where a layer seemed to lie too high it had a further start, which was built from a like layer with another tail or on a like face, or came from a longer search on the potential.", "known_errors": "This kind of calculation missed our marks against measured monolayers, each of which was compared at its measured density, or else at the one with the lowest energy per molecule. For 33 layers the change of work function was off by 0.5 to 0.6 eV (69 to 87%, by the functional), mostly too negative, which is about as poor as guessing one value. Only 8 of those were measured from a clean face, and there rev-vdW-DF2 was off by 0.4 eV (56%). The tilts of 22 were off by 23° (109%), mostly too large. The thicknesses of 13 were off by 18%, and the densities of 18 by 19%, both mostly too small. The energies are unchecked. A second, harder search of 55 random layers found a packing over 0.1 eV lower for 3 of them, by up to 0.3 eV (16%). It moved their changes of work function, which depend strongly on the packing, by about 0.14 eV (12%) on average, and by up to 1.6 eV. Finer k-points moved 16 layers' energies by at most 0.02 eV (0.3% on average). The layer is a perfect crystal with at most three molecules in its cell, on a flat face. So small a cell can space the heads unevenly, which overstates a layer's crowding. A real layer has disordered chains, domains and pinholes, and may rebuild the face, as thiolates do on Cu, Ag and Au by binding adatoms. The search started from the stated form of the head, with acidic protons free to move, so another form may be lower. No barrier to forming the layer, or to its falling apart, was calculated. The energies leave out the entropy that a gas loses on binding, and any solvent, so they don't by themselves say which density forms. ", "face": {"name": "bare monoclinic WO₃(001)", "made": "The slab was cut from the bulk crystal, with 4 layers of octahedra, of which the lowest 2 are held. Half of the outer W keep their upright O. Its back is bare and relaxed. It keeps the lattice constants of r²SCAN+rVV10, and was relaxed again in each layer's own cell.", "caveat": "The crystal's relaxed lattice is up to 2.5% from the measured one (Acta Cryst. B 25, 1420), and the slab's W planes lie 3 to 4% further apart than in that relaxed crystal."}, "molecule": {"formula": "C₁₁H₂₅O₄P", "smiles": "OP(=O)(O)CCCCCCCCCCCO", "R": "11-hydroxyundecyl"}, "equation": "R–PO(OH)₂ → RPO₃H* + H*", "notation": "* marks what is on the face, and a negative energy is downhill from the clean face and the gas. The H* is on one of the face's anions. A tilt is from the face's normal, and the thickness runs from the clean face's highest atom to each molecule's highest, both other than H, and is averaged over the cell's molecules. The change of work function is that of the vacuum level over the face, against that under the slab. It leaves out band bending.", "layers": [{"molecules_per_nm²": 3.69, "area_per_molecule_Å²": 27.1, "molecules_in_the_cell": 2, "k_points": "2×2", "energy_of_the_equation_per_molecule_eV": {"rev-vdW-DF2": -2.79, "r²SCAN+rVV10": -2.95, "optB88-vdW": -3.33, "BEEF-vdW": -2.0}, "energy_per_area_in_rev-vdW-DF2_eV_per_nm²": -10.3, "change_of_work_function_eV": {"rev-vdW-DF2": -1.78, "r²SCAN+rVV10": -1.8, "optB88-vdW": -1.79, "BEEF-vdW": -1.77}, "tilt_of_each_tail_degrees": [50, 50], "thickness_Å": 11.1, "gauche_bonds_within_the_cell's_tails": 0, "each_molecule's_bonds_to_the_face_Å": ["O–W 2.18", "O–W 2.18"], "packings_relaxed_with_the_potential": 476, "DFT's_other_packings_above_it_eV_per_molecule": [0.04, 0.05], "doubts": ["Some of these results are doubtful; see the notes after them."], "notes_on_the_results": {"doubts": ["Protons moved as it relaxed. In each cell the molecules have given none to the face, where by the equation they give 2. The values are of the relaxed structure."]}}, {"molecules_per_nm²": 1.84, "area_per_molecule_Å²": 54.2, "molecules_in_the_cell": 1, "k_points": "2×2", "energy_of_the_equation_per_molecule_eV": {"rev-vdW-DF2": -2.83, "r²SCAN+rVV10": -2.96, "optB88-vdW": -3.31, "BEEF-vdW": -2.28}, "energy_per_area_in_rev-vdW-DF2_eV_per_nm²": -5.2, "change_of_work_function_eV": {"rev-vdW-DF2": -1.23, "r²SCAN+rVV10": -1.25, "optB88-vdW": -1.24, "BEEF-vdW": -1.24}, "tilt_of_each_tail_degrees": [70], "thickness_Å": 6.2, "gauche_bonds_within_the_cell's_tails": 0, "each_molecule's_bonds_to_the_face_Å": ["O–W 2.12"], "packings_relaxed_with_the_potential": 239, "DFT's_other_packings_above_it_eV_per_molecule": [0.03, 0.03, 0.1], "doubts": ["Some of these results are doubtful; see the notes after them."], "notes_on_the_results": {"doubts": ["Protons moved as it relaxed. In each cell the molecules have given none to the face, where by the equation they give 1. The values are of the relaxed structure."]}}], "between_the_densities": {"molecules_per_nm²_with_the_lowest_energy_per_molecule": {"rev-vdW-DF2": 1.84, "r²SCAN+rVV10": 1.84, "optB88-vdW": 3.69, "BEEF-vdW": 1.84}, "one_density_is_within_0.05_eV_of_the_lowest_in_every_method": true, "energy_of_each_added_molecule_eV": {"from 1.84 to 3.69 per nm²": {"rev-vdW-DF2": -2.7, "r²SCAN+rVV10": -2.9, "optB88-vdW": -3.3, "BEEF-vdW": -1.7}}, "note": "An added molecule's energy is a small difference between two layers, which magnifies their errors several times."}, "structure_of_one_layer": {"molecules_per_nm²": 3.69, "cell_Å": [[5.187, 5.208, 0.0], [-5.229, 5.208, 0.0], [0.0, 0.0, 54.0]], "atoms_Å": ["O -0.80 6.32 1.00 held", "O -1.10 1.44 1.01 held", "O 2.88 4.85 2.70 held", "O -2.56 7.49 2.78 held", "O -4.86 5.13 2.78 held", "W 4.05 6.33 2.66 held", "W -1.08 6.26 2.66 held", "O -2.29 4.81 2.75 held", "O 0.05 7.77 3.19 held", "W -3.74 3.76 3.41 held", "W 1.56 3.66 3.41 held", "O 0.37 5.11 3.17 held", "O 2.63 7.51 3.17 held", "O 0.11 2.53 3.24 held", "O 4.07 5.95 4.96 held", "O -1.42 6.23 4.98 held", "O 1.92 3.69 5.10 held", "O -3.69 4.07 5.10 held", "O 0.40 7.39 6.67 held", "O -2.21 2.54 6.73 held", "O 0.05 4.71 6.72 held", "W -1.01 6.20 6.66 held", "W -1.07 1.10 6.66 held", "O 0.46 2.13 6.73 held", "O 2.63 5.15 7.22 held", "W 1.60 3.62 7.29 held", "W -3.71 3.69 7.29 held", "O -0.02 9.96 7.22 held", "O -2.19 7.70 7.23 held", "O -2.53 5.11 7.28 held", "O -0.68 6.24 8.86 held", "O -0.98 1.37 8.87 held", "O 1.48 8.49 9.01", "O 1.20 3.58 9.01", "O 3.13 4.63 10.56", "O -2.58 7.24 10.64", "O -4.65 5.15 10.75", "W 4.16 6.19 10.60", "W -1.02 6.18 10.60", "O -2.04 4.61 10.64", "O -0.00 7.76 11.11", "W 1.56 8.79 11.15", "W 1.58 3.58 11.15", "O 0.56 5.16 11.10", "O 2.62 7.22 11.01", "O 0.05 2.51 11.18", "O 4.07 5.95 12.79", "O -1.29 6.12 12.79", "O 1.98 3.55 12.88", "O -3.44 3.77 12.90", "O 0.62 7.12 14.53", "O -1.98 2.45 14.87", "O 0.07 4.48 14.55", "W -0.91 6.07 14.53", "W 4.28 6.05 14.55", "O 0.64 1.89 14.55", "O 2.65 5.08 14.99", "W 1.69 3.48 15.03", "W 1.67 8.71 15.05", "O 0.03 9.67 14.74", "O -1.99 7.65 15.02", "O -2.53 5.07 15.03", "O 1.41 8.53 16.80", "O 1.34 3.39 16.77", "O -0.73 8.06 18.12", "P -1.21 6.56 17.96", "O -2.78 6.62 18.03", "O -0.64 5.94 16.69", "C -0.76 5.63 19.44", "C -1.93 4.85 20.05", "C -1.51 3.93 21.20", "C -2.70 3.12 21.71", "C -2.37 2.16 22.85", "C -3.60 1.40 23.35", "C -3.32 0.43 24.50", "C -4.57 -0.29 24.98", "C -4.33 -1.27 26.13", "C -5.62 -1.97 26.57", "C -5.39 -2.99 27.68", "O -6.57 -3.75 27.99", "H 0.09 3.12 17.61", "H -0.36 6.37 20.16", "H 0.08 4.96 19.17", "H -2.42 4.25 19.27", "H -2.69 5.56 20.41", "H -0.71 3.25 20.85", "H -1.08 4.52 22.02", "H -3.13 2.54 20.86", "H -3.50 3.81 22.04", "H -1.59 1.44 22.53", "H -1.93 2.73 23.69", "H -4.37 2.13 23.67", "H -4.05 0.84 22.51", "H -2.56 -0.31 24.18", "H -2.86 0.98 25.35", "H -5.34 0.45 25.28", "H -5.02 -0.85 24.13", "H -3.58 -2.02 25.83", "H -3.89 -0.72 26.99", "H -6.07 -2.49 25.71", "H -6.35 -1.21 26.91", "H -5.00 -2.48 28.59", "H -4.64 -3.73 27.37", "H -7.25 -3.14 28.31", "O 4.50 6.01 16.72", "P 3.99 6.57 18.04", "O 4.52 8.04 18.24", "O 2.43 6.65 18.17", "C 4.47 5.59 19.47", "C 3.29 4.81 20.08", "C 3.70 3.88 21.22", "C 2.49 3.09 21.74", "C 2.81 2.13 22.88", "C 1.58 1.38 23.38", "C 1.86 0.41 24.53", "C 0.60 -0.32 25.00", "C 0.84 -1.29 26.16", "C -0.44 -1.99 26.61", "C -0.21 -3.01 27.71", "O -1.39 -3.77 28.04", "H 2.02 7.40 17.60", "H 4.89 6.30 20.21", "H 5.28 4.91 19.17", "H 2.80 4.22 19.30", "H 2.54 5.53 20.45", "H 4.49 3.19 20.88", "H 4.14 4.47 22.05", "H 2.05 2.52 20.89", "H 1.70 3.80 22.06", "H 3.59 1.41 22.57", "H 3.25 2.70 23.73", "H 0.81 2.10 23.69", "H 1.13 0.82 22.53", "H 2.62 -0.33 24.21", "H 2.31 0.95 25.38", "H -0.17 0.42 25.30", "H 0.16 -0.88 24.15", "H 1.59 -2.04 25.85", "H 1.29 -0.74 27.01", "H -0.90 -2.51 25.75", "H -1.17 -1.23 26.95", "H 0.19 -2.51 28.62", "H 0.54 -3.76 27.40", "H -2.07 -3.15 28.36", "H 0.08 8.32 17.55", "H 2.03 2.18 17.51"]}, "run_times": ["rev-vdW-DF2 relaxation of a molecule in VASP, with the learned potential PET-MAD-S choosing the steps, 4 runs (41 atoms): 391 to 635 s each on 32 vCPUs (AMD EPYC).", "single points of a molecule in VASP, in rev-vdW-DF2, optB88-vdW, BEEF-vdW (41 atoms): 490 s on 32 vCPUs (AMD EPYC).", "single points of a molecule in VASP, in r²SCAN+rVV10 (41 atoms): 431 s on 32 vCPUs (AMD EPYC).", "search over packings with the learned potential PET-MAD-S and D3, 10 runs (90 to 146 atoms): 828 to 1,821 s each on 32 vCPUs (AMD EPYC, Intel Xeon).", "rev-vdW-DF2 relaxation in VASP, with the learned potential PET-MAD-S choosing the steps, 10 runs (64 to 146 atoms): 1,128 to 13,166 s each on 32 vCPUs (AMD EPYC, Intel Xeon).", "single points in VASP, in rev-vdW-DF2, optB88-vdW, BEEF-vdW, 3 runs (64 to 146 atoms): 656 to 788 s each on 32 vCPUs (AMD EPYC, Intel Xeon).", "single points in VASP, in r²SCAN+rVV10, 3 runs (64 to 146 atoms): 920 to 1,676 s each on 32 vCPUs (AMD EPYC, Intel Xeon).", "single points in VASP, in rev-vdW-DF2, with spin, 2 runs (105 to 146 atoms): 712 to 938 s each on 32 vCPUs (AMD EPYC).", "search over packings with the learned potential PET-MAD-S and D3, 10 runs (77 to 105 atoms): 427 to 1,271 s each on 16 vCPUs (AMD EPYC)."]}